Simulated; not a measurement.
{"formula": "LiB2N2H11", "space_group": "P2_1/c", "property": "infrared spectrum", "method": {"name": "r²SCAN+rVV10, from the harmonic vibrations at Γ and the Born charges, with the response to a field in r²SCAN", "program": "dft", "known_error": "In our tests of r²SCAN on 200 measured infrared and Raman lines of 41 crystals, half of the frequencies were within 1.6% and nine in ten within 7%, soft ones worst, but no intensity was compared with a measurement."}, "notes": ["By symmetry, the optical modes are 48Ag + 48Bg, seen in Raman spectra alone; and 47Au + 46Bu, seen in infrared spectra alone.", "Only a few kinds of bond are examined in naming a mode's motion, so it may also stretch others.", "The lines are at their harmonic, transverse frequencies. Stability away from Γ wasn't calculated. Intensities are areas, averaged over directions and for a mole of the formula as it's written. A relative one has the largest as 100, and is null where symmetry forbids the line. Brackets give the direction of the field that is absorbed. Only the main shares of the kinetic energy are given.", "Harmonic stretches of bonds to H lie several per cent above the real ones.", "The remaining notes are on the crystal's structure and ground state.", "The gap in r²SCAN+rVV10 is typically 20 to 30% too narrow, by our tests."], "caution": "Some of these results are doubtful; see the notes after them.", "values": {"infrared_active_lines": 93, "strongest_line_cm-1": 2252, "its_intensity_km_per_mol": 383, "total_intensity_km_per_mol": 5878, "highest_polar_longitudinal_frequency_cm-1": 3511, "lines": [{"frequency_cm-1": 40, "symmetry": "Au (∥ b)", "relative_intensity": 0, "raman_active": false, "kinetic_energy": "N 43%, B 29%, H 16%"}, {"frequency_cm-1": 46, "symmetry": "Ag", "relative_intensity": null, "raman_active": true, "kinetic_energy": "N 47%, B 30%, H 19%", "motion": "shifts NH₃BH₃ groups"}, {"frequency_cm-1": 52, "symmetry": "Au (∥ b)", "relative_intensity": 0, "raman_active": false, "kinetic_energy": "N 40%, B 31%, H 15%", "motion": "shifts H₅BN groups"}, {"frequency_cm-1": 77, "symmetry": "Bg", "relative_intensity": null, "raman_active": true, "kinetic_energy": "N 52%, B 25%, H 19%", "motion": "shifts NH₃BH₃ groups"}, {"frequency_cm-1": 87, "symmetry": "Bu (⊥ b)", "relative_intensity": 1, "raman_active": false, "kinetic_energy": "N 39%, B 30%, H 16%", "motion": "shifts H₅BN groups"}, {"frequency_cm-1": 87, "symmetry": "Ag", "relative_intensity": null, "raman_active": true, "kinetic_energy": "N 48%, B 27%, H 17%", "motion": "shifts NH₃BH₃ groups"}, {"frequency_cm-1": 104, "symmetry": "Bg", "relative_intensity": null, "raman_active": true, "kinetic_energy": "N 56%, B 22%, H 21%", "motion": "shifts NH₃BH₃ groups"}, {"frequency_cm-1": 110, "symmetry": "Bg", "relative_intensity": null, "raman_active": true, "kinetic_energy": "N 49%, B 23%, H 18%", "motion": "shifts NH₃BH₃ groups"}, {"frequency_cm-1": 111, "symmetry": "Bu (⊥ b)", "relative_intensity": 0, "raman_active": false, "kinetic_energy": "N 48%, B 29%, H 17%"}, {"frequency_cm-1": 113, "symmetry": "Au (∥ b)", "relative_intensity": 0, "raman_active": false, "kinetic_energy": "N 47%, B 28%, H 19%"}, {"frequency_cm-1": 130, "symmetry": "Ag", "relative_intensity": null, "raman_active": true, "kinetic_energy": "N 50%, H 33%", "motion": "turns NH₃BH₃ groups"}, {"frequency_cm-1": 130, "symmetry": "Au (∥ b)", "relative_intensity": 0, "raman_active": false, "kinetic_energy": "N 52%, B 26%, H 18%", "motion": "shifts NH₃BH₃ groups"}, {"frequency_cm-1": 144, "symmetry": "Ag", "relative_intensity": null, "raman_active": true, "kinetic_energy": "N 54%, H 23%"}, {"frequency_cm-1": 145, "symmetry": "Bg", "relative_intensity": null, "raman_active": true, "kinetic_energy": "N 37%, B 33%, H 29%"}, {"frequency_cm-1": 153, "symmetry": "Bu (⊥ b)", "relative_intensity": 4, "raman_active": false, "kinetic_energy": "N 56%, H 35%", "motion": "turns NH₃BH₃ groups"}, {"frequency_cm-1": 155, "symmetry": "Bg", "relative_intensity": null, "raman_active": true, "kinetic_energy": "B 34%, N 34%, H 25%"}, {"frequency_cm-1": 162, "symmetry": "Au (∥ b)", "relative_intensity": 0, "raman_active": false, "kinetic_energy": "H 40%, B 36%, N 23%"}, {"frequency_cm-1": 166, "symmetry": "Ag", "relative_intensity": null, "raman_active": true, "kinetic_energy": "B 40%, H 34%, N 24%"}, {"frequency_cm-1": 178, "symmetry": "Bg", "relative_intensity": null, "raman_active": true, "kinetic_energy": "N 55%, H 27%"}, {"frequency_cm-1": 180, "symmetry": "Bu (⊥ b)", "relative_intensity": 15, "raman_active": false, "kinetic_energy": "B 46%, H 33%, N 20%"}, {"frequency_cm-1": 181, "symmetry": "Bu (⊥ b)", "relative_intensity": 1, "raman_active": false, "kinetic_energy": "H 35%, B 30%, N 20%"}, {"frequency_cm-1": 184, "symmetry": "Ag", "relative_intensity": null, "raman_active": true, "kinetic_energy": "N 54%, H 30%"}, {"frequency_cm-1": 190, "symmetry": "Au (∥ b)", "relative_intensity": 0, "raman_active": false, "kinetic_energy": "N 52%, H 28%"}, {"frequency_cm-1": 193, "symmetry": "Ag", "relative_intensity": null, "raman_active": true, "kinetic_energy": "B 42%, N 33%, H 19%", "motion": "shifts NH₃BH₃ groups"}, {"frequency_cm-1": 196, "symmetry": "Bu (⊥ b)", "relative_intensity": 9, "raman_active": false, "kinetic_energy": "N 63%, H 25%"}, {"frequency_cm-1": 211, "symmetry": "Bg", "relative_intensity": null, "raman_active": true, "kinetic_energy": "B 40%, N 40%, H 18%", "motion": "shifts H₅BN groups"}, {"frequency_cm-1": 213, "symmetry": "Au (∥ b)", "relative_intensity": 0, "raman_active": false, "kinetic_energy": "H 36%, Li 29%, B 20%"}, {"frequency_cm-1": 220, "symmetry": "Ag", "relative_intensity": null, "raman_active": true, "kinetic_energy": "B 47%, N 33%, H 20%", "motion": "shifts H₅BN groups"}, {"frequency_cm-1": 220, "symmetry": "Bu (⊥ b)", "relative_intensity": 10, "raman_active": false, "kinetic_energy": "H 39%, B 38%, Li 19%"}, {"frequency_cm-1": 229, "symmetry": "Au (∥ b)", "relative_intensity": 19, "raman_active": false, "kinetic_energy": "H 59%, B 26%", "motion": "turns NH₃BH₃ groups"}, {"frequency_cm-1": 232, "symmetry": "Bg", "relative_intensity": null, "raman_active": true, "kinetic_energy": "H 53%, Li 20%, B 17%", "motion": "turns NH₃BH₃ groups"}, {"frequency_cm-1": 241, "symmetry": "Bg", "relative_intensity": null, "raman_active": true, "kinetic_energy": "H 67%", "motion": "turns NH₃BH₃ groups"}, {"frequency_cm-1": 250, "symmetry": "Ag", "relative_intensity": null, "raman_active": true, "kinetic_energy": "H 80%, Li 16%", "motion": "turns NH₃BH₃ groups"}, {"frequency_cm-1": 252, "symmetry": "Ag", "relative_intensity": null, "raman_active": true, "kinetic_energy": "H 41%, B 38%"}, {"frequency_cm-1": 254, "symmetry": "Bg", "relative_intensity": null, "raman_active": true, "kinetic_energy": "B 37%, H 31%, Li 24%"}, {"frequency_cm-1": 255, "symmetry": "Au (∥ b)", "relative_intensity": 10, "raman_active": false, "kinetic_energy": "H 69%, B 19%", "motion": "turns NH₃BH₃ groups"}, {"frequency_cm-1": 262, "symmetry": "Bu (⊥ b)", "relative_intensity": 1, "raman_active": false, "kinetic_energy": "H 78%", "motion": "turns NH₃BH₃ groups"}, {"frequency_cm-1": 267, "symmetry": "Ag", "relative_intensity": null, "raman_active": true, "kinetic_energy": "Li 66%, H 18%"}, {"frequency_cm-1": 278, "symmetry": "Bg", "relative_intensity": null, "raman_active": true, "kinetic_energy": "Li 43%, H 24%, B 22%"}, {"frequency_cm-1": 278, "symmetry": "Bu (⊥ b)", "relative_intensity": 10, "raman_active": false, "kinetic_energy": "H 42%, B 30%, N 23%", "motion": "turns H₅BN groups"}, {"frequency_cm-1": 280, "symmetry": "Au (∥ b)", "relative_intensity": 14, "raman_active": false, "kinetic_energy": "H 33%, B 32%, N 19%", "motion": "turns H₅BN groups"}, {"frequency_cm-1": 299, "symmetry": "Ag", "relative_intensity": null, "raman_active": true, "kinetic_energy": "B 51%, H 26%, Li 19%"}, {"frequency_cm-1": 302, "symmetry": "Bg", "relative_intensity": null, "raman_active": true, "kinetic_energy": "B 49%, H 26%, Li 21%"}, {"frequency_cm-1": 302, "symmetry": "Au (∥ b)", "relative_intensity": 6, "raman_active": false, "kinetic_energy": "B 42%, Li 29%, H 20%"}, {"frequency_cm-1": 309, "symmetry": "Bu (⊥ b)", "relative_intensity": 27, "raman_active": false, "kinetic_energy": "B 39%, Li 37%, H 21%"}, {"frequency_cm-1": 325, "symmetry": "Ag", "relative_intensity": null, "raman_active": true, "kinetic_energy": "Li 47%, H 27%, B 20%"}, {"frequency_cm-1": 333, "symmetry": "Bg", "relative_intensity": null, "raman_active": true, "kinetic_energy": "Li 48%, B 22%, H 22%"}, {"frequency_cm-1": 358, "symmetry": "Bu (⊥ b)", "relative_intensity": 4, "raman_active": false, "kinetic_energy": "H 76%, Li 16%", "motion": "bends NH₃BH₃ groups"}, {"frequency_cm-1": 359, "symmetry": "Au (∥ b)", "relative_intensity": 11, "raman_active": false, "kinetic_energy": "Li 62%, H 18%"}, {"frequency_cm-1": 367, "symmetry": "Ag", "relative_intensity": null, "raman_active": true, "kinetic_energy": "H 89%", "motion": "bends NH₃BH₃ groups"}, {"frequency_cm-1": 371, "symmetry": "Au (∥ b)", "relative_intensity": 3, "raman_active": false, "kinetic_energy": "H 84%", "motion": "bends NH₃BH₃ groups"}, {"frequency_cm-1": 375, "symmetry": "Bg", "relative_intensity": null, "raman_active": true, "kinetic_energy": "H 91%", "motion": "bends NH₃BH₃ groups"}, {"frequency_cm-1": 381, "symmetry": "Bu (⊥ b)", "relative_intensity": 11, "raman_active": false, "kinetic_energy": "Li 62%, H 23%"}, {"frequency_cm-1": 452, "symmetry": "Bg", "relative_intensity": null, "raman_active": true, "kinetic_energy": "H 83%", "motion": "turns H₅BN groups"}, {"frequency_cm-1": 459, "symmetry": "Au (∥ b)", "relative_intensity": 0, "raman_active": false, "kinetic_energy": "H 80%", "motion": "turns H₅BN groups"}, {"frequency_cm-1": 464, "symmetry": "Ag", "relative_intensity": null, "raman_active": true, "kinetic_energy": "H 83%", "motion": "turns H₅BN groups"}, {"frequency_cm-1": 470, "symmetry": "Bu (⊥ b)", "relative_intensity": 29, "raman_active": false, "kinetic_energy": "H 76%", "motion": "turns H₅BN groups"}, {"frequency_cm-1": 482, "symmetry": "Au (∥ b)", "relative_intensity": 5, "raman_active": false, "kinetic_energy": "Li 74%, N 17%"}, {"frequency_cm-1": 483, "symmetry": "Bu (⊥ b)", "relative_intensity": 25, "raman_active": false, "kinetic_energy": "Li 71%"}, {"frequency_cm-1": 487, "symmetry": "Ag", "relative_intensity": null, "raman_active": true, "kinetic_energy": "Li 74%, N 15%"}, {"frequency_cm-1": 492, "symmetry": "Bg", "relative_intensity": null, "raman_active": true, "kinetic_energy": "Li 75%, N 17%"}, {"frequency_cm-1": 525, "symmetry": "Bg", "relative_intensity": null, "raman_active": true, "kinetic_energy": "H 86%", "motion": "bends H₅BN groups"}, {"frequency_cm-1": 525, "symmetry": "Ag", "relative_intensity": null, "raman_active": true, "kinetic_energy": "H 81%", "motion": "bends H₅BN groups"}, {"frequency_cm-1": 540, "symmetry": "Bu (⊥ b)", "relative_intensity": 3, "raman_active": false, "kinetic_energy": "H 92%", "motion": "bends H₅BN groups"}, {"frequency_cm-1": 542, "symmetry": "Au (∥ b)", "relative_intensity": 0, "raman_active": false, "kinetic_energy": "H 93%", "motion": "bends H₅BN groups"}, {"frequency_cm-1": 728, "symmetry": "Ag", "relative_intensity": null, "raman_active": true, "kinetic_energy": "H 95%", "motion": "bends NH₃BH₃ groups"}, {"frequency_cm-1": 731, "symmetry": "Bu (⊥ b)", "relative_intensity": 2, "raman_active": false, "kinetic_energy": "H 95%", "motion": "bends NH₃BH₃ groups"}, {"frequency_cm-1": 732, "symmetry": "Bg", "relative_intensity": null, "raman_active": true, "kinetic_energy": "H 96%", "motion": "bends NH₃BH₃ groups"}, {"frequency_cm-1": 735, "symmetry": "Au (∥ b)", "relative_intensity": 0, "raman_active": false, "kinetic_energy": "H 96%", "motion": "bends NH₃BH₃ groups"}, {"frequency_cm-1": 740, "symmetry": "Bu (⊥ b)", "relative_intensity": 0, "raman_active": false, "kinetic_energy": "H 96%", "motion": "bends NH₃BH₃ groups"}, {"frequency_cm-1": 740, "symmetry": "Ag", "relative_intensity": null, "raman_active": true, "kinetic_energy": "H 96%", "motion": "bends NH₃BH₃ groups"}, {"frequency_cm-1": 745, "symmetry": "Au (∥ b)", "relative_intensity": 2, "raman_active": false, "kinetic_energy": "H 96%", "motion": "bends NH₃BH₃ groups"}, {"frequency_cm-1": 747, "symmetry": "Bg", "relative_intensity": null, "raman_active": true, "kinetic_energy": "H 96%", "motion": "bends NH₃BH₃ groups"}, {"frequency_cm-1": 813, "symmetry": "Bu (⊥ b)", "relative_intensity": 40, "raman_active": false, "kinetic_energy": "H 90%", "motion": "bends H₅BN groups"}, {"frequency_cm-1": 822, "symmetry": "Ag", "relative_intensity": null, "raman_active": true, "kinetic_energy": "H 88%", "motion": "bends H₅BN groups"}, {"frequency_cm-1": 829, "symmetry": "Ag", "relative_intensity": null, "raman_active": true, "kinetic_energy": "B 43%, N 35%, H 22%", "motion": "stretches B–N"}, {"frequency_cm-1": 829, "symmetry": "Bg", "relative_intensity": null, "raman_active": true, "kinetic_energy": "B 44%, N 37%, H 19%", "motion": "stretches B–N"}, {"frequency_cm-1": 829, "symmetry": "Bu (⊥ b)", "relative_intensity": 0, "raman_active": false, "kinetic_energy": "B 45%, N 36%, H 20%", "motion": "stretches B–N"}, {"frequency_cm-1": 829, "symmetry": "Au (∥ b)", "relative_intensity": 0, "raman_active": false, "kinetic_energy": "B 43%, N 36%, H 21%", "motion": "stretches B–N"}, {"frequency_cm-1": 847, "symmetry": "Au (∥ b)", "relative_intensity": 5, "raman_active": false, "kinetic_energy": "H 92%", "motion": "bends H₅BN groups"}, {"frequency_cm-1": 857, "symmetry": "Bg", "relative_intensity": null, "raman_active": true, "kinetic_energy": "H 93%", "motion": "bends H₅BN groups"}, {"frequency_cm-1": 881, "symmetry": "Bu (⊥ b)", "relative_intensity": 25, "raman_active": false, "kinetic_energy": "H 89%", "motion": "bends H₅BN groups"}, {"frequency_cm-1": 890, "symmetry": "Ag", "relative_intensity": null, "raman_active": true, "kinetic_energy": "H 95%", "motion": "bends H₅BN groups"}, {"frequency_cm-1": 894, "symmetry": "Au (∥ b)", "relative_intensity": 2, "raman_active": false, "kinetic_energy": "H 73%, N 17%", "motion": "bends H₅BN groups"}, {"frequency_cm-1": 908, "symmetry": "Bg", "relative_intensity": null, "raman_active": true, "kinetic_energy": "H 85%", "motion": "bends H₅BN groups"}, {"frequency_cm-1": 934, "symmetry": "Ag", "relative_intensity": null, "raman_active": true, "kinetic_energy": "B 44%, N 38%, H 19%", "motion": "stretches B–N"}, {"frequency_cm-1": 934, "symmetry": "Bu (⊥ b)", "relative_intensity": 5, "raman_active": false, "kinetic_energy": "B 41%, N 34%, H 24%", "motion": "stretches B–N"}, {"frequency_cm-1": 936, "symmetry": "Bg", "relative_intensity": null, "raman_active": true, "kinetic_energy": "B 40%, N 32%, H 28%", "motion": "stretches B–N"}, {"frequency_cm-1": 939, "symmetry": "Au (∥ b)", "relative_intensity": 0, "raman_active": false, "kinetic_energy": "H 38%, B 35%, N 26%", "motion": "stretches B–N"}, {"frequency_cm-1": 1051, "symmetry": "Bu (⊥ b)", "relative_intensity": 38, "raman_active": false, "kinetic_energy": "H 73%, B 15%", "motion": "bends H₅BN groups"}, {"frequency_cm-1": 1059, "symmetry": "Ag", "relative_intensity": null, "raman_active": true, "kinetic_energy": "H 73%, B 15%", "motion": "bends H₅BN groups"}, {"frequency_cm-1": 1061, "symmetry": "Au (∥ b)", "relative_intensity": 2, "raman_active": false, "kinetic_energy": "H 73%", "motion": "bends H₅BN groups"}, {"frequency_cm-1": 1069, "symmetry": "Bg", "relative_intensity": null, "raman_active": true, "kinetic_energy": "H 73%", "motion": "bends H₅BN groups"}, {"frequency_cm-1": 1083, "symmetry": "Bg", "relative_intensity": null, "raman_active": true, "kinetic_energy": "H 70%, B 16%", "motion": "bends NH₃BH₃ groups"}, {"frequency_cm-1": 1086, "symmetry": "Au (∥ b)", "relative_intensity": 4, "raman_active": false, "kinetic_energy": "H 70%, B 16%", "motion": "bends NH₃BH₃ groups"}, {"frequency_cm-1": 1090, "symmetry": "Bu (⊥ b)", "relative_intensity": 1, "raman_active": false, "kinetic_energy": "H 72%, B 15%", "motion": "bends NH₃BH₃ groups"}, {"frequency_cm-1": 1092, "symmetry": "Au (∥ b)", "relative_intensity": 18, "raman_active": false, "kinetic_energy": "H 71%, B 15%", "motion": "bends NH₃BH₃ groups"}, {"frequency_cm-1": 1092, "symmetry": "Ag", "relative_intensity": null, "raman_active": true, "kinetic_energy": "H 72%", "motion": "bends NH₃BH₃ groups"}, {"frequency_cm-1": 1096, "symmetry": "Ag", "relative_intensity": null, "raman_active": true, "kinetic_energy": "H 73%", "motion": "bends NH₃BH₃ groups"}, {"frequency_cm-1": 1096, "symmetry": "Bu (⊥ b)", "relative_intensity": 10, "raman_active": false, "kinetic_energy": "H 73%", "motion": "bends NH₃BH₃ groups"}, {"frequency_cm-1": 1103, "symmetry": "Bg", "relative_intensity": null, "raman_active": true, "kinetic_energy": "H 73%", "motion": "bends NH₃BH₃ groups"}, {"frequency_cm-1": 1156, "symmetry": "Ag", "relative_intensity": null, "raman_active": true, "kinetic_energy": "H 84%, B 16%", "motion": "bends NH₃BH₃ groups"}, {"frequency_cm-1": 1158, "symmetry": "Bu (⊥ b)", "relative_intensity": 39, "raman_active": false, "kinetic_energy": "H 83%, B 16%", "motion": "bends NH₃BH₃ groups"}, {"frequency_cm-1": 1160, "symmetry": "Bg", "relative_intensity": null, "raman_active": true, "kinetic_energy": "H 83%, B 16%", "motion": "bends NH₃BH₃ groups"}, {"frequency_cm-1": 1160, "symmetry": "Au (∥ b)", "relative_intensity": 2, "raman_active": false, "kinetic_energy": "H 83%, B 16%", "motion": "bends NH₃BH₃ groups"}, {"frequency_cm-1": 1164, "symmetry": "Bu (⊥ b)", "relative_intensity": 3, "raman_active": false, "kinetic_energy": "H 79%", "motion": "bends H₅BN groups"}, {"frequency_cm-1": 1168, "symmetry": "Ag", "relative_intensity": null, "raman_active": true, "kinetic_energy": "H 79%", "motion": "bends H₅BN groups"}, {"frequency_cm-1": 1171, "symmetry": "Au (∥ b)", "relative_intensity": 0, "raman_active": false, "kinetic_energy": "H 80%", "motion": "bends H₅BN groups"}, {"frequency_cm-1": 1173, "symmetry": "Bg", "relative_intensity": null, "raman_active": true, "kinetic_energy": "H 80%", "motion": "bends H₅BN groups"}, {"frequency_cm-1": 1199, "symmetry": "Au (∥ b)", "relative_intensity": 6, "raman_active": false, "kinetic_energy": "H 83%, B 17%", "motion": "bends H₅BN groups"}, {"frequency_cm-1": 1199, "symmetry": "Bu (⊥ b)", "relative_intensity": 35, "raman_active": false, "kinetic_energy": "H 83%, B 16%", "motion": "bends H₅BN groups"}, {"frequency_cm-1": 1201, "symmetry": "Ag", "relative_intensity": null, "raman_active": true, "kinetic_energy": "H 85%", "motion": "bends H₅BN groups"}, {"frequency_cm-1": 1201, "symmetry": "Bg", "relative_intensity": null, "raman_active": true, "kinetic_energy": "H 86%", "motion": "bends H₅BN groups"}, {"frequency_cm-1": 1205, "symmetry": "Au (∥ b)", "relative_intensity": 5, "raman_active": false, "kinetic_energy": "H 93%", "motion": "bends NH₃BH₃ groups"}, {"frequency_cm-1": 1208, "symmetry": "Bg", "relative_intensity": null, "raman_active": true, "kinetic_energy": "H 91%", "motion": "bends NH₃BH₃ groups"}, {"frequency_cm-1": 1209, "symmetry": "Ag", "relative_intensity": null, "raman_active": true, "kinetic_energy": "H 92%", "motion": "bends NH₃BH₃ groups"}, {"frequency_cm-1": 1209, "symmetry": "Bu (⊥ b)", "relative_intensity": 2, "raman_active": false, "kinetic_energy": "H 93%", "motion": "bends NH₃BH₃ groups"}, {"frequency_cm-1": 1249, "symmetry": "Au (∥ b)", "relative_intensity": 2, "raman_active": false, "kinetic_energy": "H 95%", "motion": "bends NH₃BH₃ groups"}, {"frequency_cm-1": 1250, "symmetry": "Bg", "relative_intensity": null, "raman_active": true, "kinetic_energy": "H 95%", "motion": "bends NH₃BH₃ groups"}, {"frequency_cm-1": 1251, "symmetry": "Ag", "relative_intensity": null, "raman_active": true, "kinetic_energy": "H 95%", "motion": "bends NH₃BH₃ groups"}, {"frequency_cm-1": 1252, "symmetry": "Bu (⊥ b)", "relative_intensity": 6, "raman_active": false, "kinetic_energy": "H 95%", "motion": "bends NH₃BH₃ groups"}, {"frequency_cm-1": 1274, "symmetry": "Au (∥ b)", "relative_intensity": 25, "raman_active": false, "kinetic_energy": "H 93%", "motion": "bends H₅BN groups"}, {"frequency_cm-1": 1281, "symmetry": "Bu (⊥ b)", "relative_intensity": 0, "raman_active": false, "kinetic_energy": "H 93%", "motion": "bends H₅BN groups"}, {"frequency_cm-1": 1281, "symmetry": "Bg", "relative_intensity": null, "raman_active": true, "kinetic_energy": "H 94%", "motion": "bends H₅BN groups"}, {"frequency_cm-1": 1281, "symmetry": "Ag", "relative_intensity": null, "raman_active": true, "kinetic_energy": "H 93%", "motion": "bends H₅BN groups"}, {"frequency_cm-1": 1305, "symmetry": "Bu (⊥ b)", "relative_intensity": 21, "raman_active": false, "kinetic_energy": "H 94%", "motion": "bends H₅BN groups"}, {"frequency_cm-1": 1305, "symmetry": "Au (∥ b)", "relative_intensity": 1, "raman_active": false, "kinetic_energy": "H 94%", "motion": "bends H₅BN groups"}, {"frequency_cm-1": 1310, "symmetry": "Ag", "relative_intensity": null, "raman_active": true, "kinetic_energy": "H 94%", "motion": "bends H₅BN groups"}, {"frequency_cm-1": 1311, "symmetry": "Bg", "relative_intensity": null, "raman_active": true, "kinetic_energy": "H 94%", "motion": "bends H₅BN groups"}, {"frequency_cm-1": 1403, "symmetry": "Bu (⊥ b)", "relative_intensity": 43, "raman_active": false, "kinetic_energy": "H 84%, N 16%", "motion": "bends NH₃BH₃ groups"}, {"frequency_cm-1": 1409, "symmetry": "Ag", "relative_intensity": null, "raman_active": true, "kinetic_energy": "H 85%, N 15%", "motion": "bends NH₃BH₃ groups"}, {"frequency_cm-1": 1412, "symmetry": "Au (∥ b)", "relative_intensity": 4, "raman_active": false, "kinetic_energy": "H 85%", "motion": "bends NH₃BH₃ groups"}, {"frequency_cm-1": 1419, "symmetry": "Bg", "relative_intensity": null, "raman_active": true, "kinetic_energy": "H 85%", "motion": "bends NH₃BH₃ groups"}, {"frequency_cm-1": 1597, "symmetry": "Au (∥ b)", "relative_intensity": 22, "raman_active": false, "kinetic_energy": "H 93%", "motion": "bends H₅BN groups"}, {"frequency_cm-1": 1601, "symmetry": "Bg", "relative_intensity": null, "raman_active": true, "kinetic_energy": "H 93%", "motion": "bends H₅BN groups"}, {"frequency_cm-1": 1603, "symmetry": "Bu (⊥ b)", "relative_intensity": 0, "raman_active": false, "kinetic_energy": "H 93%", "motion": "bends H₅BN groups"}, {"frequency_cm-1": 1605, "symmetry": "Ag", "relative_intensity": null, "raman_active": true, "kinetic_energy": "H 93%", "motion": "bends H₅BN groups"}, {"frequency_cm-1": 1629, "symmetry": "Ag", "relative_intensity": null, "raman_active": true, "kinetic_energy": "H 96%", "motion": "bends NH₃BH₃ groups"}, {"frequency_cm-1": 1630, "symmetry": "Bu (⊥ b)", "relative_intensity": 1, "raman_active": false, "kinetic_energy": "H 96%", "motion": "bends NH₃BH₃ groups"}, {"frequency_cm-1": 1636, "symmetry": "Bg", "relative_intensity": null, "raman_active": true, "kinetic_energy": "H 96%", "motion": "bends NH₃BH₃ groups"}, {"frequency_cm-1": 1638, "symmetry": "Au (∥ b)", "relative_intensity": 0, "raman_active": false, "kinetic_energy": "H 96%", "motion": "bends NH₃BH₃ groups"}, {"frequency_cm-1": 1654, "symmetry": "Bg", "relative_intensity": null, "raman_active": true, "kinetic_energy": "H 96%", "motion": "bends NH₃BH₃ groups"}, {"frequency_cm-1": 1655, "symmetry": "Au (∥ b)", "relative_intensity": 3, "raman_active": false, "kinetic_energy": "H 96%", "motion": "bends NH₃BH₃ groups"}, {"frequency_cm-1": 1659, "symmetry": "Ag", "relative_intensity": null, "raman_active": true, "kinetic_energy": "H 96%", "motion": "bends NH₃BH₃ groups"}, {"frequency_cm-1": 1659, "symmetry": "Bu (⊥ b)", "relative_intensity": 9, "raman_active": false, "kinetic_energy": "H 96%", "motion": "bends NH₃BH₃ groups"}, {"frequency_cm-1": 2245, "symmetry": "Bg", "relative_intensity": null, "raman_active": true, "kinetic_energy": "H 92%", "motion": "stretches B–H antisymmetrically"}, {"frequency_cm-1": 2246, "symmetry": "Ag", "relative_intensity": null, "raman_active": true, "kinetic_energy": "H 92%", "motion": "stretches B–H antisymmetrically"}, {"frequency_cm-1": 2249, "symmetry": "Au (∥ b)", "relative_intensity": 33, "raman_active": false, "kinetic_energy": "H 94%", "motion": "stretches B–H"}, {"frequency_cm-1": 2252, "symmetry": "Bu (⊥ b)", "relative_intensity": 100, "raman_active": false, "kinetic_energy": "H 95%", "motion": "stretches B–H"}, {"frequency_cm-1": 2259, "symmetry": "Ag", "relative_intensity": null, "raman_active": true, "kinetic_energy": "H 95%", "motion": "stretches B–H"}, {"frequency_cm-1": 2262, "symmetry": "Au (∥ b)", "relative_intensity": 19, "raman_active": false, "kinetic_energy": "H 93%", "motion": "stretches B–H"}, {"frequency_cm-1": 2263, "symmetry": "Bg", "relative_intensity": null, "raman_active": true, "kinetic_energy": "H 95%", "motion": "stretches B–H"}, {"frequency_cm-1": 2264, "symmetry": "Bu (⊥ b)", "relative_intensity": 99, "raman_active": false, "kinetic_energy": "H 91%", "motion": "stretches B–H antisymmetrically"}, {"frequency_cm-1": 2313, "symmetry": "Bg", "relative_intensity": null, "raman_active": true, "kinetic_energy": "H 93%", "motion": "stretches B–H"}, {"frequency_cm-1": 2315, "symmetry": "Ag", "relative_intensity": null, "raman_active": true, "kinetic_energy": "H 93%", "motion": "stretches B–H"}, {"frequency_cm-1": 2320, "symmetry": "Au (∥ b)", "relative_intensity": 77, "raman_active": false, "kinetic_energy": "H 93%", "motion": "stretches B–H"}, {"frequency_cm-1": 2331, "symmetry": "Bu (⊥ b)", "relative_intensity": 68, "raman_active": false, "kinetic_energy": "H 93%", "motion": "stretches B–H"}, {"frequency_cm-1": 2397, "symmetry": "Au (∥ b)", "relative_intensity": 18, "raman_active": false, "kinetic_energy": "H 96%", "motion": "stretches B–H"}, {"frequency_cm-1": 2398, "symmetry": "Bg", "relative_intensity": null, "raman_active": true, "kinetic_energy": "H 96%", "motion": "stretches B–H"}, {"frequency_cm-1": 2398, "symmetry": "Ag", "relative_intensity": null, "raman_active": true, "kinetic_energy": "H 97%", "motion": "stretches B–H"}, {"frequency_cm-1": 2399, "symmetry": "Bu (⊥ b)", "relative_intensity": 44, "raman_active": false, "kinetic_energy": "H 97%", "motion": "stretches B–H"}, {"frequency_cm-1": 2432, "symmetry": "Au (∥ b)", "relative_intensity": 8, "raman_active": false, "kinetic_energy": "H 92%", "motion": "stretches B–H"}, {"frequency_cm-1": 2432, "symmetry": "Bg", "relative_intensity": null, "raman_active": true, "kinetic_energy": "H 92%", "motion": "stretches B–H"}, {"frequency_cm-1": 2438, "symmetry": "Bu (⊥ b)", "relative_intensity": 88, "raman_active": false, "kinetic_energy": "H 91%", "motion": "stretches B–H antisymmetrically"}, {"frequency_cm-1": 2439, "symmetry": "Ag", "relative_intensity": null, "raman_active": true, "kinetic_energy": "H 91%", "motion": "stretches B–H antisymmetrically"}, {"frequency_cm-1": 2448, "symmetry": "Au (∥ b)", "relative_intensity": 74, "raman_active": false, "kinetic_energy": "H 90%", "motion": "stretches B–H antisymmetrically"}, {"frequency_cm-1": 2458, "symmetry": "Ag", "relative_intensity": null, "raman_active": true, "kinetic_energy": "H 90%", "motion": "stretches B–H antisymmetrically"}, {"frequency_cm-1": 2459, "symmetry": "Bg", "relative_intensity": null, "raman_active": true, "kinetic_energy": "H 90%", "motion": "stretches B–H antisymmetrically"}, {"frequency_cm-1": 2460, "symmetry": "Bu (⊥ b)", "relative_intensity": 25, "raman_active": false, "kinetic_energy": "H 90%", "motion": "stretches B–H antisymmetrically"}, {"frequency_cm-1": 3360, "symmetry": "Bu (⊥ b)", "relative_intensity": 52, "raman_active": false, "kinetic_energy": "H 97%", "motion": "stretches N–H symmetrically"}, {"frequency_cm-1": 3361, "symmetry": "Ag", "relative_intensity": null, "raman_active": true, "kinetic_energy": "H 97%", "motion": "stretches N–H symmetrically"}, {"frequency_cm-1": 3364, "symmetry": "Au (∥ b)", "relative_intensity": 0, "raman_active": false, "kinetic_energy": "H 97%", "motion": "stretches N–H symmetrically"}, {"frequency_cm-1": 3366, "symmetry": "Bg", "relative_intensity": null, "raman_active": true, "kinetic_energy": "H 97%", "motion": "stretches N–H symmetrically"}, {"frequency_cm-1": 3421, "symmetry": "Ag", "relative_intensity": null, "raman_active": true, "kinetic_energy": "H 92%", "motion": "stretches N–H antisymmetrically"}, {"frequency_cm-1": 3421, "symmetry": "Au (∥ b)", "relative_intensity": 68, "raman_active": false, "kinetic_energy": "H 92%", "motion": "stretches N–H antisymmetrically"}, {"frequency_cm-1": 3422, "symmetry": "Bu (⊥ b)", "relative_intensity": 59, "raman_active": false, "kinetic_energy": "H 92%", "motion": "stretches N–H antisymmetrically"}, {"frequency_cm-1": 3427, "symmetry": "Bg", "relative_intensity": null, "raman_active": true, "kinetic_energy": "H 92%", "motion": "stretches N–H antisymmetrically"}, {"frequency_cm-1": 3448, "symmetry": "Ag", "relative_intensity": null, "raman_active": true, "kinetic_energy": "H 95%", "motion": "stretches N–H symmetrically"}, {"frequency_cm-1": 3448, "symmetry": "Bu (⊥ b)", "relative_intensity": 6, "raman_active": false, "kinetic_energy": "H 95%", "motion": "stretches N–H symmetrically"}, {"frequency_cm-1": 3449, "symmetry": "Au (∥ b)", "relative_intensity": 3, "raman_active": false, "kinetic_energy": "H 95%", "motion": "stretches N–H symmetrically"}, {"frequency_cm-1": 3449, "symmetry": "Bg", "relative_intensity": null, "raman_active": true, "kinetic_energy": "H 95%", "motion": "stretches N–H symmetrically"}, {"frequency_cm-1": 3473, "symmetry": "Au (∥ b)", "relative_intensity": 24, "raman_active": false, "kinetic_energy": "H 92%", "motion": "stretches N–H antisymmetrically"}, {"frequency_cm-1": 3473, "symmetry": "Ag", "relative_intensity": null, "raman_active": true, "kinetic_energy": "H 92%", "motion": "stretches N–H antisymmetrically"}, {"frequency_cm-1": 3473, "symmetry": "Bu (⊥ b)", "relative_intensity": 48, "raman_active": false, "kinetic_energy": "H 92%", "motion": "stretches N–H antisymmetrically"}, {"frequency_cm-1": 3474, "symmetry": "Bg", "relative_intensity": null, "raman_active": true, "kinetic_energy": "H 92%", "motion": "stretches N–H antisymmetrically"}, {"frequency_cm-1": 3509, "symmetry": "Bu (⊥ b)", "relative_intensity": 13, "raman_active": false, "kinetic_energy": "H 92%", "motion": "stretches N–H antisymmetrically"}, {"frequency_cm-1": 3509, "symmetry": "Ag", "relative_intensity": null, "raman_active": true, "kinetic_energy": "H 92%", "motion": "stretches N–H antisymmetrically"}, {"frequency_cm-1": 3511, "symmetry": "Au (∥ b)", "relative_intensity": 2, "raman_active": false, "kinetic_energy": "H 92%", "motion": "stretches N–H antisymmetrically"}, {"frequency_cm-1": 3511, "symmetry": "Bg", "relative_intensity": null, "raman_active": true, "kinetic_energy": "H 92%", "motion": "stretches N–H antisymmetrically"}]}, "structure": {"cell": {"a": 6.765, "b": 14.346, "c": 5.021, "beta": 99.48}, "sites": [["Li", "4e", 0.0903, 0.0828, 0.1999], ["B", "4e", 0.0611, 0.587, 0.7746], ["B", "4e", 0.4291, 0.1445, 0.0994], ["N", "4e", 0.0038, 0.6516, 0.9945], ["N", "4e", 0.4554, 0.1237, 0.7967], ["H", "4e", 0.0828, 0.2055, 0.5883], ["H", "4e", 0.0827, 0.0367, 0.821], ["H", "4e", 0.1185, 0.6282, 0.5842], ["H", "4e", 0.129, 0.6834, 0.0942], ["H", "4e", 0.1971, 0.5344, 0.8751], ["H", "4e", 0.2746, 0.1891, 0.0933], ["H", "4e", 0.344, 0.0818, 0.7011], ["H", "4e", 0.4105, 0.5925, 0.7158], ["H", "4e", 0.419, 0.0707, 0.2159], ["H", "4e", 0.4278, 0.6893, 0.2921], ["H", "4e", 0.4528, 0.1842, 0.6884]], "relaxed_in": "r²SCAN+rVV10", "starting_structure": "a calculated one from the Materials Project"}, "ground_state": {"method": "r²SCAN+rVV10", "program": "dft", "energy_above_hull_meV_per_atom": 42, "magnetic_order": "none"}, "notes_on_the_results": {"notes": ["The second strongest line, at 2264 cm⁻¹, is 99% as strong as the strongest, so a small error could make them change places.", "The Born charges, as means over directions and each element's atoms, are 0.96 for Li, 0.66 for B, −0.83 for N and −0.06 for H. A line's dipole needn't follow from the mean Born charges, since their principal values run from 0.44 to 1.07 for B, from −1.51 to −0.54 for N and from −0.70 to 0.76 for H.", "The lowest vibration at Γ, at 40 cm⁻¹, is too near zero to tell whether the crystal would distort."]}, "run_times": {"this_property": ["r²SCAN+rVV10 finite-difference Γ-point phonons with their ground state (64 atoms, 20 k-points): 13 min on 16 vCPUs (Intel Xeon).", "r²SCAN DFPT permittivity and Born charges with their ground state (64 atoms, 20 k-points, further k-points of its own for the field's response): 24 s on 16 vCPUs (AMD EPYC).", "Together these used 3.7 vCPU-hours."]}}